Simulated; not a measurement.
{"formula": "AgScSe2", "space_group": "P-3m1", "property": "point defect", "of": {"defect": "F on Se's site"}, "method": {"name": "r²SCAN supercell at one k-point, searched from several starting structures in PBEsol, corrected for its size, and set against HSE06's band edges", "program": "VASP 6.6.1, with our DFT code for the band edges and the permittivity, and pydefect 0.10.1 for the correction"}, "notes": ["Charges from +1 to −1 were calculated, in a supercell of 48 atoms whose images lie 10.2 Å apart. There, at one mean-value k-point, away from Γ, VASP relaxed eleven defect structures with PBEsol, and then, with r²SCAN, the best at each charge that the defect held. A relaxation stops, often at its first step in the second functional, once it is predicted to gain under 4 meV more in the first or 8 meV in the second, and that gain is counted. One that runs out of steps may have up to 50 meV left. The size correction (after Kumagai and Oba) uses a static permittivity of 16 to 27 by axis.", "F₂ is taken as no richer than at 1000 K and 1 bar, and all else is at 0 K.", "Only the nearest neighbours are listed, so longer bonds may be left out.", "The remaining notes are on the crystal's structure and ground state.", "r²SCAN puts Cu's and Ag's filled d levels too high, so such a compound's gap is typically 0.6 to 1.1 eV too narrow, and can close."], "values": {"host_band_gap_eV": 1.52, "stable_charges": [1, -1], "transition_levels": [{"charges": "+1/-1", "above_valence_band_eV": 1.15, "below_conduction_band_eV": 0.37}], "formation_energy_with_fermi_level_at_valence_band_top_eV": {"+1": 0.74, "0": 2.07, "-1": 3.04}, "formation_energy_with_fermi_level_in_mid_gap_eV": 1.5, "growth_for_these_energies": {"favours_the_defect": "most", "chemical_potentials_from_elements_at_0_K_eV": {"F": -4.23, "Se": -0.4}, "in_equilibrium_with": ["elemental Ag", "solid Sc₂Se₃ from the Materials Project", "solid ScF₃ from the Materials Project"]}, "capture_of_a_carrier": {"charge_before": -1, "captures": "hole", "zero_phonon_line_eV": 0.97, "relaxation_energy_eV": 0.36, "mean_phonon_energy_meV": 20, "huang_rhys_factor": 17.8, "classical_barrier_to_nonradiative_capture_eV": 0.25, "emission_peak_if_radiative_eV": 0.61, "emission_width_at_300_K_eV": 0.33}}, "structure": {"cell": {"a": 3.896, "c": 6.627}, "sites": [["Ag", "1a", 0, 0, 0], ["Sc", "1b", 0, 0, 0.5], ["Se", "2d", "1/3", "2/3", 0.2683]], "relaxed_in": "r²SCAN", "starting_structure": "a calculated one from the Materials Project"}, "ground_state": {"method": "r²SCAN", "program": "our DFT code", "energy_above_hull_meV_per_atom": 0, "magnetic_order": "none"}, "notes_on_the_results": {"notes": ["Aligned by the mean electrostatic potential, HSE06's valence-band top lies 0.27 eV below r²SCAN's, and its conduction-band bottom 0.26 eV above r²SCAN's, whose gap is 0.98 eV with the supercell's settings. Unless it is said below, a deep level stays put while those edges move, so its depth changes by that edge's shift.", "The level (+1/−1) takes more than one electron at once (negative U), and there the charge 0 lies 0.18 eV higher.", "At a charge of +1, it has 3 Sc at 2.25 to 2.28 Å, where Se had 3 Sc at 2.72 Å and 3 Ag at 2.87 Å (of which 3 Ag are now 3.67 Å away), and lies 0.9 Å off the site. At a charge of −1, it has 3 Sc at 2.21 Å, where Se had 3 Sc at 2.72 Å and 3 Ag at 2.87 Å (of which 3 Ag are now 3.14 Å away), and lies 1.3 Å off the site, and 3 Ag atoms have moved 0.8 Å towards the defect's site.", "At a charge of −1 the defect can capture a hole from the valence-band top, which frees 0.97 eV. The atoms then move, by 4.6 amu^½ Å in mass-weighted distance, and give 0.36 eV to phonons, so the emission peaks at 0.61 eV. Of that relaxation, 0.09 eV is the correction for the cell's size, mostly for the ions' polarisation beyond it. The motion and its forces are only those within the cell. By the forces that set off that motion, the phonons' mean energy is 20 meV, and so the Huang–Rhys factor is 18. That makes the band 0.20 eV wide at half its height in the cold, and 0.33 eV at 300 K. The two states' parabolas cross 0.25 eV up, which is the classical barrier to capture without light. Any error in HSE06's gap passes into these energies. This capture is at the level (0/−1), 0.97 eV above the valence-band top and 0.55 eV below the conduction-band bottom. That isn't among the levels above, since the state at a charge of 0 misses being stable by 0.18 eV where it comes nearest. In that state, with one unpaired electron and 59% of the atoms' spin on three Ag and five Sc, it has 3 Sc at 2.25 Å, where Se had 3 Sc at 2.72 Å and 3 Ag at 2.87 Å (of which 3 Ag are now 3.19 Å away), and lies 1.1 Å off the site. Stiff modes rule the phonons' mean energy, so the Huang–Rhys factor is a lower bound. In our tests in GaN, this method's emission peaks were 0.15 to 0.9 eV too low."], "on_the_method": {"known_error": "Twenty donors' levels were 0.15 eV from measured ones on average, but the seven deeper than 0.1 eV were 0.4 off and the worst 1.4; formation energies were 0.5 eV off for Schottky and Frenkel pairs, nearly all in halides, and a like calculation of neutral oxygen vacancies was 0.8 eV off."}}, "run_times": {"this_property": ["Our DFT code, r²SCAN single point (4 atoms, 144 k-points): 5 s on 4 vCPUs (AMD EPYC).", "Our DFT code, HSE06 single point with band energies (4 atoms, 196 k-points, bands at 3 k-points): 34 s on 16 vCPUs (AMD EPYC).", "Our DFT code, r²SCAN single point with band energies (4 atoms, 243 k-points, bands at 4 k-points): 5 s on 4 vCPUs (AMD EPYC).", "Our DFT code, r²SCAN DFPT Γ-point phonons, permittivity and Born charges with their ground state (4 atoms, 196 k-points, 405-point k-mesh for the density and further k-points of its own for the field's response): 72 s on 4 vCPUs (AMD EPYC).", "pydefect, finite-size charge corrections, 11 runs: 2 to 3 s each on 4 vCPUs (AMD EPYC), summing to 25 s.", "Its runs, timed or not, include those on the perfect crystal, and any on an element, but not those behind its hull of competing phases."]}}